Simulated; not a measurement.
{"formula": "TaAs2", "space_group": "C2/m", "property": "electric field gradients and quadrupole couplings", "method": {"name": "r²SCAN", "program": "dft", "known_error": "In our tests on 74 crystals, 83 quadrupole couplings of various elements lay typically 10% from the measured ones, and within 25% four times in five, though small ones can be far off."}, "notes": ["The gradients are for atoms at rest. Vzz is the tensor's principal value of largest size. A coupling is the size of eQVzz/h, for the isotope's tabulated quadrupole moment Q (Stone, IAEA, INDC(NDS)-0833, 2021). A site's number counts its element's sites in the structure's order.", "Spin–orbit coupling is left out, which can move the gradients at and beside Ta. In our tests it moved some heavy elements' by next to nothing, and Bi's in Bi₂Se₃ by over half."], "caution": "Some of these results are doubtful; see the notes after them.", "values": {"sites": {"Ta": {"Vzz_1e21_V_per_m2": -15.6, "asymmetry": 0.37, "isotope": "181Ta", "quadrupole_coupling_size_MHz": 1195, "highest_NQR_line_MHz": 252}, "As1": {"Vzz_1e21_V_per_m2": -16.2, "asymmetry": 0.8, "Vzz_axis": "at 84° to its shortest bond (to As)", "isotope": "75As", "quadrupole_coupling_size_MHz": 122, "highest_NQR_line_MHz": 67.1}, "As2": {"Vzz_1e21_V_per_m2": -5.63, "asymmetry": 0.45, "Vzz_axis": "towards a neighbouring As", "isotope": "75As", "quadrupole_coupling_size_MHz": 42.3, "highest_NQR_line_MHz": 21.9}}}, "structure": {"cell": {"a": 9.365, "b": 3.417, "c": 7.799, "beta": 119.77}, "sites": [["Ta", "4i", 0.1574, 0, 0.1962], ["As", "4i", 0.1398, 0, 0.5279], ["As", "4i", 0.4054, 0, 0.1057]], "relaxed_in": "r²SCAN", "starting_structure": "a calculated one from the Materials Project"}, "ground_state": {"method": "r²SCAN", "program": "dft", "energy_above_hull_meV_per_atom": 0, "magnetic_order": "none"}, "notes_on_the_results": {"notes": ["By Löwdin's projections, As1's p orbital along the axis of Vzz holds 1.31 electrons, and the two across it 1.07 each on average; As2's p orbital along the axis of Vzz holds 1.25 electrons, and the two across it 1.17 each on average. These counts move charge from anions to cations, so they compare only between sites with like neighbours, and to about 0.03 electron. They can explain a change of tens of percent in a gradient, but no smaller one.", "At Ta, a coarser mesh of k-points may change the gradient by up to a quarter, or by 0.04 × 10²¹ V/m² where it is small.", "Where the asymmetry is near 1, Vzz's sign and axis say little."]}, "run_times": {"this_property": ["r²SCAN single point with electric field gradients, 2 runs (6 atoms): 10 s (1,944 k-points) and 16 s (3,750 k-points) on 16 vCPUs (AMD EPYC).", "r²SCAN single point (6 atoms, 810 k-points): 22 s on 4 vCPUs (AMD EPYC).", "Together these used 8.4 vCPU-minutes."]}}